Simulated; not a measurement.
{"formula": "Y4MgCu5", "space_group": "P4/mmm", "property": "relaxed structure and formation energy", "method": {"name": "r²SCAN", "program": "dft", "known_error": "On alloys and other crystals with few anions or none in our tests, it missed measured formation enthalpies by 0.05 eV per atom and volumes by 1.5% on average. Its competing phases and elements may have used any of our builds. Put on one zero, their energies agreed within 0.13 meV per atom in nine of ten, but about one magnetic run in fifty ended in another state."}, "notes": ["A learned potential took the relaxation's first steps, and DFT finished it. No distortion of lower symmetry was looked for, except any that an order of spins or orbitals brings, so the crystal may be unstable against one.", "The hull is built from a list of measured and predicted phases of these elements, in the same method. Most of those were relaxed by a learned potential and then loosely by DFT, which in a few left the potential's cell as it was.", "In our tests the cohesive energies of 22 transition metals missed by 0.4 eV per atom on average, and a compound carries its elements' errors in proportion.", "The states at the Fermi level are averaged over about 0.1 eV.", "A label such as Y1 counts that element's sites, in the structure's order.", "The formation energy is relative to hcp Y (ferromagnetic in r²SCAN, unlike the real metal; the moments lower that metal by about 40 meV per Y atom), hcp Mg and fcc Cu.", "Our list of phases has no other structure of this formula, so none was compared."], "structure": {"cell": {"a": 3.412, "c": 16.98}, "sites": [["Y", "2g", 0, 0, 0.1899], ["Y", "2g", 0, 0, 0.3964], ["Mg", "1a", 0, 0, 0], ["Cu", "1d", 0.5, 0.5, 0.5], ["Cu", "2h", 0.5, 0.5, 0.0841], ["Cu", "2h", 0.5, 0.5, 0.2932]], "relaxed_in": "r²SCAN", "before_relaxation": {"source": "a calculated one from the Alexandria database", "space_group": "P4/mmm", "cell": {"a": 3.421, "c": 17.218}, "sites": [["Y", "2g", 0, 0, 0.1899], ["Y", "2g", 0, 0, 0.3965], ["Mg", "1a", 0, 0, 0], ["Cu", "1d", 0.5, 0.5, 0.5], ["Cu", "2h", 0.5, 0.5, 0.0855], ["Cu", "2h", 0.5, 0.5, 0.2928]]}}, "values": {"formation_energy_eV_per_atom": -0.169, "energy_above_hull_meV_per_atom": 69, "cohesive_energy_eV_per_atom": 3.94, "band_gap_eV": 0.0, "states_at_fermi_level_per_eV_per_atom": 0.56, "unenhanced_sommerfeld_coefficient_mJ_per_K2_per_mol_of_atoms": 1.32, "density_g_per_cm3": 5.86, "volume_Å3_per_atom": 19.77, "magnetic_order": "none", "dimensions_of_bonding": 3, "is_polar": false, "nearest_neighbours_Å": {"Mg–Cu": 2.8, "Y–Cu": 2.98}, "neighbours": {"Y1": "8 Cu (4 at 2.98 and 4 at 3.01 Å), 1 Mg at 3.22 Å and 5 Y (4 at 3.41 and 1 at 3.51 Å)", "Y2": "8 Cu (4 at 2.98 and 4 at 2.99 Å) and 6 Y (4 at 3.41, 1 at 3.51 and 1 at 3.52 Å)", "Mg": "8 Cu at 2.80 Å and 2 Y at 3.22 Å", "Cu1": "8 Y at 2.99 Å and 6 Cu (4 at 3.41 and 2 at 3.51 Å)", "Cu2": "4 Mg at 2.80 Å, 1 Cu at 2.86 Å and 4 Y at 3.01 Å", "Cu3": "8 Y at 2.98 Å and 6 Cu (4 at 3.41, 1 at 3.51 and 1 at 3.55 Å)"}, "shortest_distances_of_other_pairs_Å": {"Mg–Mg": 3.41}, "lowest_mixture_of_other_formulas": [{"formula": "Y2MgCu2", "space_group": "P4/mbm", "share_of_atoms": 0.5, "formation_energy_eV_per_atom": -0.232, "structure_is_from": "the Materials Project"}, {"formula": "YCu2", "space_group": "Imma", "share_of_atoms": 0.3, "formation_energy_eV_per_atom": -0.244, "structure_is_from": "the Materials Project"}, {"formula": "YCu", "space_group": "Pnma", "share_of_atoms": 0.2, "formation_energy_eV_per_atom": -0.242, "structure_is_from": "the Materials Project"}], "energy_above_that_mixture_meV_per_atom": 69}, "notes_on_the_results": {"notes": ["No lower state came from starting with parallel or opposed spins."]}, "run_times": {"relaxation_and_ground_state": ["The learned potential PET-MAD, first guess at the structure, which DFT may not use (10 atoms): 11 s on 4 vCPUs (AMD EPYC).", "r²SCAN single point, 9 runs (10 atoms): from 8 s (50 k-points, spin-polarised) to 54 s (200 k-points, spin-polarised, light settings) on 4 vCPUs, summing to 3.2 min.", "r²SCAN single point, 2 runs (20 atoms, 100 k-points, spin-polarised, light settings): 14 to 15 s each on 16 vCPUs (AMD EPYC).", "r²SCAN relaxation (10 atoms, 256 k-points, 4 steps): 10 s on 16 vCPUs (AMD EPYC).", "r²SCAN single point with band energies (10 atoms, 256 k-points, bands at 126 k-points): 14 s on 16 vCPUs (AMD EPYC).", "Together these used 28 vCPU-minutes."]}}